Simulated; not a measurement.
{"formula": "In2GaVO6", "space_group": "R3", "property": "band gap", "method": {"name": "HSE06, without phonons or spin–orbit coupling", "program": "dft", "known_error": "In our tests on seven magnetic oxides of Ti or V, HSE06's gap was 0.9 to 2.2 eV wider than the measured one."}, "notes": ["Whether the gap is direct is judged in the zone of the magnetic cell, which is twice as large as the crystal's primitive cell and folds its bands.", "HSE06 can hold up moments and open a false gap in a compound that is really a metal, as many with one d electron or a mixed valence are.", "HSE06 with spin–orbit coupling isn't set up here for magnets.", "Spin–orbit coupling, which is left out, may change this gap.", "The remaining notes are on the crystal's structure and ground state.", "r²SCAN+U can choose the wrong magnetic order, or give one to a crystal that really has none."], "structure": {"cell": {"a": 5.274, "c": 13.899}, "sites": [["In", "3a", 0, 0, 0], ["In", "3a", 0, 0, 0.4988], ["Ga", "3a", 0, 0, 0.2159], ["V", "3a", 0, 0, 0.7142], ["O", "9b", 0.0523, 0.7046, 0.2823], ["O", "9b", 0.0551, 0.3538, 0.7838]], "relaxed_in": "r²SCAN+U (U = 1 eV on V)", "starting_structure": "a calculated one from the Alexandria database"}, "values": {"band_gap_eV": 2.27, "gap_type": "indirect", "least_direct_gap_eV": 2.43, "band_gap_with_spin_orbit_eV": null, "sizes_of_the_largest_moments_within_atomic_spheres_μB": {"V": 1.54}}, "ground_state": {"method": "r²SCAN+U", "program": "dft", "energy_above_hull_meV_per_atom": 51, "band_gap_eV": 1.16, "magnetic_order": "antiferromagnetic"}, "run_times": {"this_property": ["HSE06 single point (20 atoms, 32 k-points, spin-polarised): 76 s on 16 vCPUs (AMD EPYC)."]}}